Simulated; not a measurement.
{"formula": "Li5ScCl8", "space_group": "Cmmm", "property": "effective masses", "method": {"name": "r²SCAN without spin–orbit coupling or phonons, as the bare bands' conductivity masses, averaged over each edge's carriers at 300 K", "program": "The DFT code and BoltzTraP2 26.3.1"}, "notes": ["A carrier's mass is the harmonic mean over directions.", "The distance to the next band is the least at one k-point, among the states within 0.1 eV of the edge.", "Values are capped at 50 mₑ. A heavier mass is only rough, and the interpolation's noise can make it far too light.", "Coordinates of k are in the reciprocal axes of the conventional cell.", "The remaining notes are on the crystal's structure and ground state.", "The gap of a halide in r²SCAN is typically 25 to 35% too narrow, by our tests."], "caution": "Some of these results are doubtful; see the notes after them.", "values": {"electron_mass_mₑ": 7.4, "electron_masses_by_direction_mₑ": {"along b": 4.1, "along a": 6.7, "along c": "over 50"}, "electron_density_of_states_mass_mₑ": 8.1, "effective_density_of_conduction_states_at_300_K_per_cm3": 5.7e+20, "conduction_bottom_at": "zone-boundary point k = (0, 1, 0.5)", "distance_to_the_next_conduction_band_eV": 0.01, "hole_mass_mₑ": 3.4, "hole_masses_by_direction_mₑ": {"along a": 2.8, "along b": 2.9, "along c": 6.0}, "hole_density_of_states_mass_mₑ": 7.5, "effective_density_of_valence_states_at_300_K_per_cm3": 5.1e+20, "valence_top_at": "near k = (0, 0, 0.17)", "distance_to_the_next_valence_band_eV": 0.0}, "structure": {"cell": {"a": 7.289, "b": 10.329, "c": 7.33}, "sites": [["Li", "2a", 0, 0, 0], ["Li", "8m", 0.25, 0.25, 0.2286], ["Sc", "2d", 0, 0, 0.5], ["Cl", "4i", 0, 0.2434, 0], ["Cl", "4j", 0, 0.2415, 0.5], ["Cl", "8o", 0.2382, 0, 0.2576]], "relaxed_in": "r²SCAN", "starting_structure": "a calculated one, made by putting other elements into a structure from the Materials Project or the Crystallography Open Database and relaxing it with the learned potential PET-OMat"}, "ground_state": {"method": "r²SCAN", "program": "dft", "energy_above_hull_meV_per_atom": 3, "magnetic_order": "none"}, "notes_on_the_results": {"notes": ["Electrons, whose edge lies at the zone-boundary point k = (0, 1, 0.5): 4.09 mₑ along b, 6.74 along a and 70 along c, with a harmonic mean of 7.37. Their density-of-states mass, with all bands and valleys, is 8.06 mₑ. At the edge's own wavevector, the next band lies 0.14 eV higher. Among the states within 0.1 eV of the edge, that vertical distance falls to about 0.01 eV.", "HSE06 puts the valence top at Γ, so the holes' masses may differ from these.", "With spin–orbit coupling the valence top is at Γ, so the holes' masses may differ from these."], "on_the_method": {"known_error": "We have no test on bands as narrow as its electrons' and holes', whose masses depend strongly on the functional, and whose real carriers often hop as small polarons."}}, "run_times": {"this_property": ["r²SCAN single point with band energies, 3 runs (14 atoms, 48 k-points): from 9 s (bands at 47 k-points) to 17 s (bands at 1 k-point) on 4 vCPUs (Intel Xeon), summing to 43 s.", "r²SCAN single point with band energies, 4 runs (14 atoms, 48 k-points): from 13 s to 16 s (both of those: bands at 320 k-points) on 16 vCPUs (Intel Xeon), summing to 59 s.", "BoltzTraP2, band interpolation and Boltzmann transport (14 atoms, 11 bands, 562 irreducible k-points): 17 s on 4 vCPUs (AMD EPYC).", "Together these used 20 vCPU-minutes."]}}